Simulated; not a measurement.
{"formula": "Gd2Cu2In", "space_group": "P4/mbm", "property": "relaxed structure and formation energy", "method": {"name": "r²SCAN", "program": "dft", "known_error": "On alloys and other crystals with few anions or none in our tests, it missed measured formation enthalpies by 0.05 eV per atom and volumes by 1.5% on average. Its competing phases and elements may have used one too. Put on one zero, their energies agreed within 0.13 meV per atom in nine of ten, but about one magnetic run in fifty ended in another state."}, "notes": ["A learned potential took the relaxation's first steps, and DFT finished it. No distortion of lower symmetry was looked for, except any that an order of spins or orbitals brings, so the crystal may be unstable against one.", "The hull is built from a list of measured and predicted phases of these elements, in the same method. Most of those were relaxed by a learned potential and then loosely by DFT, which in a few left the potential's cell as it was.", "In our tests the cohesive energies of 22 transition metals missed by 0.4 eV per atom on average, and a compound carries its elements' errors in proportion.", "The states at the Fermi level are averaged over about 0.1 eV.", "The formation energy is relative to ferromagnetic hcp Gd, fcc Cu and tetragonal In.", "Our list of phases has no other structure of this formula, so none was compared.", "r²SCAN can choose the wrong magnetic order in a metal."], "values": {"formation_energy_eV_per_atom": -0.387, "energy_above_hull_meV_per_atom": 0, "cohesive_energy_eV_per_atom": 4.03, "band_gap_eV": 0.0, "states_at_fermi_level_per_eV_per_atom": 0.48, "unenhanced_sommerfeld_coefficient_mJ_per_K2_per_mol_of_atoms": 1.14, "density_g_per_cm3": 8.56, "volume_Å3_per_atom": 21.6, "magnetic_order": "ferromagnetic", "kind_of_order_is_decided_in_this_method": true, "net_moment_μB_per_formula_unit": 15.29, "dimensions_of_bonding": 3, "is_polar": false, "nearest_neighbours_Å": {"Cu–Cu": 2.52, "Gd–Cu": 2.92, "Cu–In": 2.99}, "neighbours": {"Gd": "6 Cu (2 at 2.92 and 4 at 2.95 Å), 4 In at 3.37 Å and 1 Gd at 3.68 Å", "Cu": "1 Cu at 2.52 Å, 6 Gd (2 at 2.92 and 4 at 2.95 Å) and 2 In at 2.99 Å", "In": "4 Cu at 2.99 Å and 8 Gd at 3.37 Å"}, "shortest_distances_of_other_pairs_Å": {"In–In": 3.85}, "lowest_mixture_of_other_formulas": [{"formula": "GdCu2", "space_group": "Imma", "share_of_atoms": 0.6, "formation_energy_eV_per_atom": -0.202, "structure_is_from": "the Materials Project"}, {"formula": "GdIn", "space_group": "P4/mmm", "share_of_atoms": 0.4, "formation_energy_eV_per_atom": -0.611, "structure_is_from": "the Materials Project"}], "energy_above_that_mixture_meV_per_atom": -22}, "structure": {"cell": {"a": 7.494, "c": 3.845}, "sites": [["Gd", "4g", 0.1738, 0.6738, 0], ["Cu", "4h", 0.3809, 0.8809, 0.5], ["In", "2b", 0, 0, 0.5]], "relaxed_in": "r²SCAN", "before_relaxation": {"source": "a calculated one from the Open Quantum Materials Database", "space_group": "P4/mbm", "cell": {"a": 7.561, "c": 3.77}, "sites": [["Gd", "4g", 0.1754, 0.6754, 0], ["Cu", "4h", 0.3811, 0.8811, 0.5], ["In", "2b", 0, 0, 0.5]]}}, "notes_on_the_results": {"notes": ["The relaxed crystal is itself among the listed phases, one built by analogy with a form of Tb₂Cu₂In."]}, "run_times": {"relaxation_and_ground_state": ["r²SCAN single point, 6 runs (10 atoms, spin-polarised): from 17 s (54 k-points) to 55 s (216 k-points, light settings) on 4 vCPUs (AMD EPYC), summing to 2.9 min.", "r²SCAN single point, 12 runs (spin-polarised): from 15 s (20 atoms, 108 k-points, light settings) to 1.7 min (40 atoms, 128 k-points) on 16 vCPUs (AMD EPYC), summing to 6.3 min.", "r²SCAN relaxation, 5 runs (spin-polarised): from 22 s (10 atoms, 180 k-points, 5 steps) to 66 s (20 atoms, 256 k-points, 5 steps) on 16 vCPUs (AMD EPYC), summing to 3.1 min.", "r²SCAN single point with band energies (10 atoms, 512 k-points, bands at 128 k-points, spin-polarised): 34 s on 16 vCPUs (AMD EPYC).", "Together these used 2.9 vCPU-hours."]}}